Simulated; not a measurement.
{"formula": "Na4BiIn3S8", "space_group": "R-3m", "property": "refractive index and optical absorption", "method": {"name": "r²SCAN by independent particles, moved to HSE06's gap, without excitons, local fields, phonons or spin–orbit coupling", "program": "dft", "known_error": "In our tests on 54 crystals with direct gaps over 1.2 eV, it missed the refractive index measured below the gap by 3% on average, while Abbe numbers were about a quarter too high, and absorption near the edge was often only half the measured."}, "notes": ["If p, d or f levels of Bi form a band edge, spin–orbit coupling mixes them, which can brighten a weak or forbidden transition, though not one that parity forbids.", "The onsets share the error of HSE06's gap. In our tests on 150 semiconductors to which it gave 1 to 4 eV, HSE06 missed the measured gap by 0.3 eV on average, and was up to about 1 eV too narrow in ionic ones."], "caution": "Some of these results are doubtful; see the notes after them.", "values": {"refractive_index_at_long_wavelengths": 2.48, "electronic_permittivity": 6.17, "refractive_index_at_589_nm": 2.66, "refractive_index_at_589_nm_by_polarisation": {"across c": 2.72, "along c": 2.52}, "birefringence_at_long_wavelengths": 0.15, "birefringence_at_589_nm": 0.204, "abbe_number": null, "onset_of_direct_absorption_at_1_per_μm_eV": 3.07, "onset_above_band_gap_eV": 1.03, "onset_of_direct_absorption_at_10_per_μm_eV": 3.14, "direct_absorption_at_589_nm_per_μm": 0, "efficiency_of_an_ideal_solar_cell_0.5_μm_thick_by_direct_absorption_percent": 2.4}, "structure": {"cell": {"a": 7.765, "c": 20.01}, "sites": [["Na", "3a", 0, 0, 0], ["Na", "9e", 0.5, 0, 0], ["Bi", "3b", 0, 0, 0.5], ["In", "9d", 0.5, 0, 0.5], ["S", "6c", 0, 0, 0.2393], ["S", "18h", 0.1595, 0.8405, 0.0912]], "relaxed_in": "r²SCAN", "starting_structure": "a calculated one from the Alexandria database"}, "ground_state": {"method": "r²SCAN", "program": "dft", "energy_above_hull_meV_per_atom": 15, "magnetic_order": "none"}, "notes_on_the_results": {"notes": ["Every transition is moved up by 0.47 eV, which makes the least direct gap 2.94 eV, as in HSE06. The band gap in HSE06 is 2.03 eV, and without phonons nothing is absorbed between the two. The calculated cell is nearly 4 copies of a smaller one, whose bands it folds together, so the least direct gap here may be an indirect gap of that smaller cell.", "The transition across r²SCAN's least direct gap, at Γ in this cell's folded zone, is forbidden or nearly so: its Kane energy 2|p|²/m is under 0.01 eV. The first transition at that point whose mean Kane energy is 1 eV or more lies 0.26 eV higher.", "The polarisations' onsets lie close together: their spread, from where one reaches 1 per μm to where all do, is 0.08 eV.", "Up to 10 eV, the mean ε₂, smoothed by 0.1 eV, has peaks of 2.1 at 3.3 eV, 13 at 4.9 eV and 6.8 at 8.2 eV.", "The mean index rises by 0.1581 from 656 to 486 nm, for an Abbe number of 10.5, which doesn't count, since with phonons the crystal would absorb some of that light across its indirect gap.", "Sunlight (AM1.5G) offers 13.9 mA/cm² above the band gap of 2.03 eV, of which a film 500 nm thick on a mirror, with no reflection at its front, absorbs 1.6 by direct transitions. With only the radiative loss of a perfect absorber with that gap, a film's efficiency would be 2.4%.", "The remaining notes are on the crystal's structure and ground state.", "Spin–orbit coupling narrows the gap in r²SCAN little, if at all. In our tests on such compounds of Pb, Bi or Po, that gap was typically 20 to 30% narrower than HSE06's, which may itself be too wide."]}, "run_times": {"this_property": ["HSE06 single point with band energies (16 atoms, 3×3×3 k-mesh, bands at 4 k-points): 16 s on 16 vCPUs (AMD EPYC).", "r²SCAN single point with independent-particle optics (16 atoms, 4×4×4 k-mesh, 135 bands, k·p interpolation between the k-points): 59 s on 4 vCPUs (Intel Xeon).", "r²SCAN single point with independent-particle optics (16 atoms, 4×4×4 k-mesh, 1 k-point for the optics, 27 empty bands): 19 s on 4 vCPUs (Intel Xeon).", "Together these used 9.5 vCPU-minutes."]}}